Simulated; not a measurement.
{"formula": "CaNb10O18", "space_group": "Pc", "property": "relaxed structure and formation energy", "method": {"name": "r²SCAN", "program": "dft", "known_error": "On oxides and halides in our tests, it missed measured formation enthalpies by 0.07 eV per atom and volumes by 1% on average. Its competing phases and elements may have used any of our builds. Put on one zero, their energies agreed within 0.13 meV per atom in nine of ten, but about one magnetic run in fifty ended in another state."}, "notes": ["The hull is built from a list of measured and predicted phases of these elements, in the same method. Most of those were relaxed by a learned potential and then loosely by DFT, which in a few left the potential's cell as it was.", "In our tests the cohesive energies of 22 transition metals missed by 0.4 eV per atom on average, and a compound carries its elements' errors in proportion.", "A label such as Nb1 counts that element's sites, in the structure's order.", "The formation energy is relative to fcc Ca, bcc Nb and O₂ molecules."], "caution": "Some of these results are doubtful; see the notes after them.", "values": {"formation_energy_eV_per_atom": -2.757, "energy_above_hull_meV_per_atom": 1, "cohesive_energy_eV_per_atom": 6.81, "band_gap_eV": 0.37, "gap_is_direct": false, "least_direct_gap_eV": 0.54, "density_g_per_cm3": 5.94, "volume_Å3_per_atom": 12.11, "magnetic_order": "none", "dimensions_of_bonding": 3, "is_polar": true, "nearest_neighbours_Å": {"Nb–O": 1.93, "Ca–O": 2.45}, "neighbours": {"Ca": "11 O at 2.45 to 3.27 Å [1 more O at 3.40 Å]", "Nb1, Nb2, Nb3, Nb4, Nb9 and Nb10": "5 O at 2.04 to 2.26 Å and 4 Nb at 2.76 to 2.86 Å [NbO₅ square pyramid]", "Nb5 and Nb8": "6 O at 1.93 to 2.06 Å [NbO₆ octahedron, angles 81 to 99°]", "Nb6 and Nb7": "6 O at 1.93 to 2.17 Å and 1 Nb at 2.74 Å [NbO₆ octahedron, uneven bonds, angles 79 to 100°]", "O1, O2, O14 and O18": "3 Nb at 2.00 to 2.22 Å and 1 Ca at 2.45 to 2.72 Å", "O3, O4 and O15": "3 Nb at 2.02 to 2.13 Å and 1 Ca at 2.56 to 2.71 Å", "O5, O7 and O16": "3 Nb at 1.97 to 2.16 Å and 1 Ca at 2.90 to 3.23 Å", "O6, O8 and O13": "3 Nb at 1.93 to 2.14 Å", "O9, O10, O11 and O12": "3 Nb at 1.93 to 2.26 Å", "O17": "3 Nb (1 at 1.99, 1 at 2.05 and 1 at 2.13 Å) and 1 Ca at 3.27 Å"}, "shortest_distances_of_other_pairs_Å": {"Ca–Nb": 3.39}, "lowest_mixture_of_other_formulas": [{"formula": "CaNb4O8", "space_group": "Cm", "share_of_atoms": 0.448, "formation_energy_eV_per_atom": -2.875, "structure_is_from": "the Materials Project"}, {"formula": "Nb2O3", "space_group": "R-3", "share_of_atoms": 0.345, "formation_energy_eV_per_atom": -2.586, "structure_is_by_analogy": true}, {"formula": "NbO2", "space_group": "I4_1/a", "share_of_atoms": 0.207, "formation_energy_eV_per_atom": -2.793, "structure_is_from": "the Materials Project"}], "energy_above_that_mixture_meV_per_atom": 1}, "structure": {"cell": {"a": 7.862, "b": 9.215, "c": 10.378, "beta": 110.84}, "sites": [["Ca", "2a", 0, 0.2236, 0], ["Nb", "2a", 0.0108, 0.3665, 0.3055], ["Nb", "2a", 0.0145, 0.137, 0.6392], ["Nb", "2a", 0.1939, 0.3833, 0.5919], ["Nb", "2a", 0.2072, 0.1233, 0.4522], ["Nb", "2a", 0.4159, 0.1365, 0.2388], ["Nb", "2a", 0.4181, 0.3736, 0.9114], ["Nb", "2a", 0.6003, 0.126, 0.0293], ["Nb", "2a", 0.6131, 0.3648, 0.7019], ["Nb", "2a", 0.8174, 0.3788, 0.4898], ["Nb", "2a", 0.8314, 0.1183, 0.3498], ["O", "2a", 0.005, 0.4747, 0.1135], ["O", "2a", 0.0192, 0.0248, 0.83], ["O", "2a", 0.2058, 0.2355, 0.2721], ["O", "2a", 0.2068, 0.0095, 0.1147], ["O", "2a", 0.2093, 0.4965, 0.9298], ["O", "2a", 0.2182, 0.263, 0.7725], ["O", "2a", 0.3907, 0.2482, 0.0706], ["O", "2a", 0.4119, 0.2521, 0.5788], ["O", "2a", 0.4284, 0.0048, 0.4029], ["O", "2a", 0.4279, 0.4881, 0.7431], ["O", "2a", 0.5974, 0.4964, 0.54], ["O", "2a", 0.5979, 0.01, 0.2001], ["O", "2a", 0.6129, 0.2484, 0.3635], ["O", "2a", 0.6347, 0.2553, 0.8739], ["O", "2a", 0.8125, 0.2339, 0.1674], ["O", "2a", 0.8123, 0.4949, 0.8238], ["O", "2a", 0.8132, 0.2607, 0.6654], ["O", "2a", 0.8215, 0.0091, 0.0113]], "relaxed_in": "r²SCAN", "before_relaxation": {"source": "a guess, made by putting other elements into another crystal's structure, and relaxing or resizing it with learned potentials", "space_group": "P1", "cell": {"a": 7.901, "b": 9.164, "c": 10.448, "alpha": 89.98, "beta": 69.29, "gamma": 89.99}, "sites": [["Ca", "1a", 0, 0, 0], ["Ca", "1a", 0.0013, 0.4489, 0.4816], ["Nb", "1a", 0.1723, 0.1012, 0.3424], ["Nb", "1a", 0.1734, 0.3404, 0.8428], ["Nb", "1a", 0.1891, 0.8419, 0.4824], ["Nb", "1a", 0.1902, 0.6, 0.9817], ["Nb", "1a", 0.3933, 0.8564, 0.696], ["Nb", "1a", 0.3958, 0.5863, 0.1938], ["Nb", "1a", 0.4018, 0.3483, 0.5222], ["Nb", "1a", 0.4056, 0.0938, 0.0215], ["Nb", "1a", 0.5877, 0.0851, 0.2349], ["Nb", "1a", 0.5889, 0.5933, 0.4062], ["Nb", "1a", 0.5902, 0.357, 0.7332], ["Nb", "1a", 0.5912, 0.8489, 0.9054], ["Nb", "1a", 0.7971, 0.0981, 0.4468], ["Nb", "1a", 0.7987, 0.3427, 0.9468], ["Nb", "1a", 0.8147, 0.8389, 0.5859], ["Nb", "1a", 0.8155, 0.6032, 0.0854], ["Nb", "1a", 0.9924, 0.8532, 0.2998], ["Nb", "1a", 0.9926, 0.587, 0.799], ["Nb", "1a", 0.9948, 0.0853, 0.6313], ["Nb", "1a", 0.9951, 0.3581, 0.1312], ["O", "1a", 0.0027, 0.6941, 0.6062], ["O", "1a", 0.0031, 0.7478, 0.1056], ["O", "1a", 0.1826, 0.2327, 0.5008], ["O", "1a", 0.1851, 0.212, 0.0026], ["O", "1a", 0.1879, 0.988, 0.1619], ["O", "1a", 0.19, 0.4545, 0.6625], ["O", "1a", 0.191, 0.7138, 0.3181], ["O", "1a", 0.1928, 0.7256, 0.8154], ["O", "1a", 0.1993, 0.4794, 0.1571], ["O", "1a", 0.2006, 0.9635, 0.6554], ["O", "1a", 0.3753, 0.4776, 0.3671], ["O", "1a", 0.3751, 0.9645, 0.8681], ["O", "1a", 0.3885, 0.9707, 0.3553], ["O", "1a", 0.3898, 0.4704, 0.8552], ["O", "1a", 0.4101, 0.2077, 0.1912], ["O", "1a", 0.4102, 0.2345, 0.6909], ["O", "1a", 0.4149, 0.7164, 0.0339], ["O", "1a", 0.4158, 0.7261, 0.5335], ["O", "1a", 0.5726, 0.216, 0.396], ["O", "1a", 0.5742, 0.2248, 0.8951], ["O", "1a", 0.5773, 0.7061, 0.2387], ["O", "1a", 0.5769, 0.7361, 0.7393], ["O", "1a", 0.5992, 0.9698, 0.5742], ["O", "1a", 0.5998, 0.4709, 0.0744], ["O", "1a", 0.6122, 0.4669, 0.563], ["O", "1a", 0.6125, 0.974, 0.0639], ["O", "1a", 0.7916, 0.4597, 0.7696], ["O", "1a", 0.7925, 0.9812, 0.2685], ["O", "1a", 0.7934, 0.958, 0.7636], ["O", "1a", 0.7942, 0.4853, 0.2643], ["O", "1a", 0.7985, 0.7259, 0.9257], ["O", "1a", 0.8002, 0.7133, 0.4267], ["O", "1a", 0.8022, 0.2322, 0.6069], ["O", "1a", 0.8027, 0.2096, 0.1083], ["O", "1a", 0.9837, 0.2461, 0.3223], ["O", "1a", 0.9858, 0.1951, 0.8229]]}}, "notes_on_the_results": {"notes": ["DFT reaches this structure both by itself and after a learned potential has taken the relaxation's first steps. No distortion of lower symmetry was looked for, except any that an order of spins or orbitals brings, so the crystal may be unstable against one.", "With a gap as narrow as this crystal's, r²SCAN can put the wrong valley lowest, as it does in Ge.", "The crystal's relaxation began in space group P1 with 58 atoms in the primitive cell, and ended within 0.03 Å of the higher symmetry of space group Pc.", "Through its 11 O, Ca shares faces with 4 Nb, edges with 8 Nb, and corners with 5 Nb. Through its 5 to 6 O, each Nb shares a face with 0 to 1 Ca, edges with 0 to 2 Ca and 0 to 3 Nb, and corners with 0 to 1 Ca and 6 to 10 Nb (Nb–O–Nb 83 to 177°).", "No other structure of this formula was found to lie lower.", "No lower state came from starting with parallel or opposed spins.", "The band gap is indirect, from the zone-boundary point k = (0.5, 0, 0) to Γ. The least direct gap lies at Γ. Here k is in the reciprocal axes of the conventional cell.", "In r²SCAN, a gap as narrow as this crystal's is often half the real one, or less."]}, "run_times": {"relaxation_and_ground_state": ["The learned potential PET-MAD, first guess at the structure, which DFT may not use (58 atoms): 12 s on 4 vCPUs (Intel Xeon).", "r²SCAN single point, 7 runs (58 atoms): from 21 s (24 k-points, light settings) to 1.9 min (64 k-points) on 16 vCPUs (Intel Xeon), summing to 7.6 min.", "r²SCAN relaxation, 4 runs (58 atoms): from 50 s (18 k-points, 7 steps) to 98 s (36 k-points, 10 steps) on 16 vCPUs, summing to 5.0 min.", "r²SCAN single point with band energies, 2 runs (58 atoms, 36 k-points): 57 s (bands at 21 k-points) and 2.9 min (bands at 75 k-points) on 16 vCPUs (Intel Xeon).", "Together these used 4.4 vCPU-hours."]}}